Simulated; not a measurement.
{"formula": "AuZr4S8", "space_group": "F-43m", "property": "relaxed structure and formation energy", "method": {"name": "r²SCAN", "program": "dft", "known_error": "On compounds other than oxides and halides in our tests, it missed measured formation enthalpies by 0.06 eV per atom and volumes by 1.6% on average. Its competing phases and elements may have used any of our builds. Put on one zero, their energies agreed within 0.13 meV per atom in nine of ten, but about one magnetic run in fifty ended in another state."}, "notes": ["A learned potential took the relaxation's first steps, and DFT finished it. No distortion of lower symmetry was looked for, except any that an order of spins or orbitals brings, so the crystal may be unstable against one.", "The values with spin–orbit coupling rest on a further run, with no atom moved. All the others leave it out.", "The hull is built from a list of measured and predicted phases of these elements, in the same method. Most of those were relaxed by a learned potential and then loosely by DFT, which in a few left the potential's cell as it was.", "In our tests the cohesive energies of 22 transition metals missed by 0.4 eV per atom on average, and a compound carries its elements' errors in proportion.", "The states at the Fermi level are averaged over about 0.1 eV.", "A label such as S1 counts that element's sites, in the structure's order.", "The formation energy is relative to fcc Au, ω-Zr (lower in r²SCAN than its usual form) and orthorhombic S₈.", "Our list of phases has no other structure of this formula, so none was compared."], "values": {"formation_energy_eV_per_atom": -1.585, "energy_above_hull_meV_per_atom": 70, "cohesive_energy_eV_per_atom": 5.42, "band_gap_eV": 0.0, "states_at_fermi_level_per_eV_per_atom": 0.31, "unenhanced_sommerfeld_coefficient_mJ_per_K2_per_mol_of_atoms": 0.72, "density_g_per_cm3": 4.57, "volume_Å3_per_atom": 22.87, "magnetic_order": "none", "formation_energy_with_spin_orbit_eV_per_atom": -1.584, "band_gap_with_spin_orbit_eV": 0.0, "states_at_fermi_level_with_spin_orbit_per_eV_per_atom": 0.31, "dimensions_of_bonding": 3, "is_polar": false, "nearest_neighbours_Å": {"Au–S": 2.44, "Zr–S": 2.56}, "neighbours": {"Au": "4 S at 2.44 Å [AuS₄ tetrahedron]", "Zr": "6 S (3 at 2.56 and 3 at 2.60 Å) [ZrS₆ octahedron, angles 85 to 93°]", "S1": "1 Au at 2.44 Å and 3 Zr at 2.60 Å", "S2": "3 Zr at 2.56 Å"}, "shortest_distances_of_other_pairs_Å": {"Zr–Zr": 3.66}, "lowest_mixture_of_other_formulas": [{"formula": "ZrS2", "space_group": "P-3m1", "share_of_atoms": 0.923, "formation_energy_eV_per_atom": -1.793, "structure_is_from": "the Materials Project"}, {"formula": "Au", "share_of_atoms": 0.077}], "energy_above_that_mixture_meV_per_atom": 70}, "structure": {"cell": {"a": 10.595}, "sites": [["Au", "4a", 0, 0, 0], ["Zr", "16e", 0.3778, 0.3778, 0.3778], ["S", "16e", 0.1331, 0.1331, 0.1331], ["S", "16e", 0.6198, 0.6198, 0.6198]], "relaxed_in": "r²SCAN", "before_relaxation": {"source": "a guess, made by putting other elements into another crystal's structure, and relaxing or resizing it with learned potentials", "space_group": "F-43m", "cell": {"a": 10.616}, "sites": [["Au", "4a", 0, 0, 0], ["Zr", "16e", 0.3776, 0.3776, 0.3776], ["S", "16e", 0.1328, 0.1328, 0.1328], ["S", "16e", 0.6201, 0.6201, 0.6201]]}}, "notes_on_the_results": {"notes": ["Through its 4 S, Au shares corners with 12 Zr. Through its 6 S, Zr shares edges with 6 Zr, and corners with 3 Au.", "The relaxed crystal is itself among the listed phases, one built by analogy with a form of CuZr₄S₈.", "No lower state came from starting with parallel spins.", "Its Fermi level lies about 0.6 eV above a gap of about 0.6 eV, with 1 electron between them for every 13 atoms."]}, "run_times": {"relaxation_and_ground_state": ["The learned potential PET-MAD, first guess at the structure, which DFT may not use (13 atoms): 10 s on 4 vCPUs (Intel Xeon).", "r²SCAN single point, 5 runs (13 atoms): from 8 s (3×3×3 k-mesh, spin-polarised) to 14 s (5×5×5 k-mesh, spin-polarised, light settings) on 4 vCPUs (AMD EPYC), summing to 57 s.", "r²SCAN relaxation (13 atoms, 5×5×5 k-mesh, 5 steps): 27 s on 4 vCPUs (AMD EPYC).", "r²SCAN single point with band energies (13 atoms, 6×6×6 k-mesh, bands at 47 k-points): 11 s on 16 vCPUs (AMD EPYC).", "r²SCAN single point with density of states (13 atoms, 4×4×4 k-mesh, 8×8×8 k-mesh for the density of states): 20 s on 4 vCPUs (AMD EPYC).", "r²SCAN+SOC single point with density of states (13 atoms, 4×4×4 k-mesh, 8×8×8 k-mesh for the density of states): 21 s on 16 vCPUs (AMD EPYC).", "Together these used 16 vCPU-minutes."]}}